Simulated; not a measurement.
{"formula": "BaMn2As2", "space_group": "I4/mmm", "property": "sound speeds, the Debye temperature, and rough estimates of the thermal conductivity", "method": {"name": "Christoffel's equation for sound, starting from the crystal as relaxed in PBE+D3", "program": "dft", "run_in": "PBE+D3", "by_quantity": ["Debye temperature, longitudinal speed of sound, transverse speed of sound: PBE+D3, from the elastic constants"], "in_general": "The elastic constants, from strained cells in the ground state's own method, give the speeds and the Debye temperature. Cahill's model gives the conductivity of a glass, and Slack's formula a rough one for the crystal, with no scattering calculated and the anharmonicity guessed from Poisson's ratio. In our test on 51 measured crystals, with r²SCAN's elastic constants, Slack's was typically off by a factor of 2.6, either way. The ground state's own program gives the stresses. Our own scripts fit the elastic constants to them, and apply the published formulas."}, "values": {"longitudinal_sound_speed_of_a_polycrystal_in_km/s": 4.01, "shear_sound_speed_of_a_polycrystal_in_km/s": 2.35, "Debye_mean_of_the_sound_speeds_in_km/s": 2.6, "highest_sound_speed_in_any_direction_in_km/s": 4.16, "lowest_sound_speed_in_any_direction_in_km/s": 2.1, "acoustic_impedance_of_a_polycrystal_in_MRayl": 24.8, "Debye_temperature_from_the_elastic_constants_in_K": 279, "least_lattice_thermal_conductivity_at_300_K_by_Cahill's_model_in_W/(m_K)": 0.6, "lattice_thermal_conductivity_at_300_K_by_Slack's_formula_in_W/(m_K)": null}, "structure": {"cell": {"a": 4.035, "c": 13.089}, "sites": [["Ba", "2a", 0, 0, 0], ["Mn", "4d", 0, 0.5, 0.25], ["As", "4e", 0, 0, 0.3592]], "relaxed_in": "PBE+D3", "starting_structure": "a calculated one from the Materials Project"}, "notes_on_the_results": {"notes": ["Sound, from the elastic constants by the DFT code's PBE+D3: in a polycrystal 4.01 km/s lengthwise and 2.35 in shear, from a bulk modulus of 53.8 GPa, a shear modulus of 34.2 GPa and a density of 6.19 g/cm³. Its acoustic impedance is 24.8 MRayl.", "The three waves' speeds in km/s are 4.16, 2.51 and 2.36 along a; 3.59, 2.36 and 2.36 along c. Over all directions they range from 2.10 to 4.16.", "Debye temperature: 279 K, from a mean speed of 2.60 km/s, which is over the single crystal's directions and weights the slowest waves most.", "Cahill's model gives 0.60 W/(m K) at 300 K for the conductivity that its lattice would have as a glass, which is roughly the least that it could have.", "In PBE+D3 it is a metal, whose electrons carry and scatter heat, so Slack's estimate is left out."]}, "run_times": {"this_calculation": ["PBE+D3 relaxation in a fixed cell for the elastic constants, 5 runs (5 atoms, 17×17×17 k-mesh, spin-polarised): from 29 s (1 step) to 8.7 min (5 steps) on 16 vCPUs, summing to 21 min."]}}